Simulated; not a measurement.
{"formula": "V3Co2Pt3", "space_group": "Pmmm", "property": "relaxed structure and formation energy", "method": {"name": "r²SCAN", "program": "dft", "known_error": "On magnetic metals in our tests, it missed measured formation enthalpies by 0.08 eV per atom and volumes by 2% on average. Its competing phases and elements may have used any of our builds. Put on one zero, their energies agreed within 0.13 meV per atom in nine of ten, but about one magnetic run in fifty ended in another state."}, "notes": ["A learned potential took the relaxation's first steps, and DFT finished it. No distortion of lower symmetry was looked for, except any that an order of spins or orbitals brings, so the crystal may be unstable against one.", "The values with spin–orbit coupling rest on a further run, with no atom moved and the spins started along c. All the others leave it out.", "The hull is built from a list of measured and predicted phases of these elements, in the same method. Most of those were relaxed by a learned potential and then loosely by DFT, which in a few left the potential's cell as it was.", "In our tests the cohesive energies of 22 transition metals missed by 0.4 eV per atom on average, and a compound carries its elements' errors in proportion.", "The states at the Fermi level are averaged over about 0.1 eV.", "A label such as V1 counts that element's sites, in the structure's order.", "The formation energy is relative to bcc V, ferromagnetic fcc Co (lower in r²SCAN than its usual form) and fcc Pt.", "Our list of phases has no other structure of this formula, so none was compared.", "r²SCAN puts the magnetic metals Cr, Fe and Co too low in energy beside many of their compounds, so one that has been made can seem unstable, most of all where that element is among its competing phases. In our tests, the formation energies of CoSb, Co₂P, Zr₂Co, HfCo₂, FeGe, FeSi and Cr₃Si lay about 0.1 to 0.2 eV per atom above measured ones, but those of Pt's alloys with Cr or Fe (CrPt₃, FePt, FePt₃ and Fe₃Pt) lay about as far below.", "r²SCAN can give a metal moments that are too large, or that the real one lacks, and can choose the wrong order."], "structure": {"cell": {"a": 3.764, "b": 3.772, "c": 7.486}, "sites": [["V", "1a", 0, 0, 0], ["V", "2s", 0.5, 0, 0.2438], ["Co", "2r", 0, 0.5, 0.2496], ["Pt", "1c", 0, 0, 0.5], ["Pt", "1f", 0.5, 0.5, 0], ["Pt", "1h", 0.5, 0.5, 0.5]], "relaxed_in": "r²SCAN", "before_relaxation": {"source": "a calculated one from the Alexandria database", "space_group": "Pmmm", "cell": {"a": 3.748, "b": 3.817, "c": 7.458}, "sites": [["V", "1a", 0, 0, 0], ["V", "2s", 0.5, 0, 0.243], ["Co", "2r", 0, 0.5, 0.2473], ["Pt", "1c", 0, 0, 0.5], ["Pt", "1f", 0.5, 0.5, 0], ["Pt", "1h", 0.5, 0.5, 0.5]]}}, "values": {"formation_energy_eV_per_atom": -0.368, "energy_above_hull_meV_per_atom": 141, "cohesive_energy_eV_per_atom": 5.43, "band_gap_eV": 0.0, "states_at_fermi_level_per_eV_per_atom": 0.71, "unenhanced_sommerfeld_coefficient_mJ_per_K2_per_mol_of_atoms": 1.67, "density_g_per_cm3": 13.37, "volume_Å3_per_atom": 13.28, "magnetic_order": "antiferromagnetic", "kind_of_order_is_decided_in_this_method": true, "net_moment_μB_per_formula_unit": 0.0, "formation_energy_with_spin_orbit_eV_per_atom": -0.367, "band_gap_with_spin_orbit_eV": 0.0, "states_at_fermi_level_with_spin_orbit_per_eV_per_atom": 0.73, "dimensions_of_bonding": 3, "is_polar": false, "nearest_neighbours_Å": {"V–Pt": 2.62, "V–V": 2.62, "Co–Pt": 2.65}, "neighbours": {"V1": "4 V at 2.62 Å, 4 Co at 2.65 Å and 4 Pt at 2.66 Å [cuboctahedron]", "V2": "2 V at 2.62 Å, 6 Pt (2 at 2.62 and 4 at 2.69 Å) and 4 Co at 2.66 Å [cuboctahedron]", "Co": "6 Pt (2 at 2.65 and 4 at 2.66 Å) and 6 V (2 at 2.65 and 4 at 2.66 Å) [cuboctahedron]", "Pt1": "4 Co at 2.66 Å, 4 Pt at 2.66 Å and 4 V at 2.69 Å [cuboctahedron]", "Pt2": "8 V (4 at 2.62 and 4 at 2.66 Å) and 4 Co at 2.65 Å [cuboctahedron]", "Pt3": "4 Co at 2.66 Å, 4 Pt at 2.66 Å and 4 V at 2.69 Å [cuboctahedron]"}, "shortest_distances_of_other_pairs_Å": {"Co–Co": 3.74}, "lowest_mixture_of_other_formulas": [{"formula": "VPt", "space_group": "Pmma", "share_of_atoms": 0.75, "formation_energy_eV_per_atom": -0.678, "structure_is_from": "the Materials Project"}, {"formula": "Co", "share_of_atoms": 0.25}], "energy_above_that_mixture_meV_per_atom": 141}, "run_times": {"relaxation_and_ground_state": ["The learned potential PET-OMat, first guess at the structure, which DFT may not use (8 atoms): 9 s on 4 vCPUs (AMD EPYC).", "r²SCAN single point (8 atoms, 90 k-points, spin-polarised): 38 s on 4 vCPUs (AMD EPYC).", "r²SCAN single point, 4 runs (16 atoms, spin-polarised, light settings): from 28 s to 3.9 min (both of those: 224 k-points) on 16 vCPUs (AMD EPYC), summing to 5.9 min.", "r²SCAN relaxation, 9 runs (spin-polarised): from 15 s (8 atoms, 800 k-points, 4 steps) to 66 s (16 atoms, 192 k-points, 6 steps) on 16 vCPUs (AMD EPYC), summing to 5.5 min.", "r²SCAN single point, 14 runs (8 atoms, light settings): from 10 s (448 k-points) to 57 s (448 k-points, spin-polarised) on 4 vCPUs, summing to 7.2 min.", "r²SCAN single point, 27 runs (spin-polarised): from 10 s (8 atoms, 800 k-points) to 55 s (16 atoms, 400 k-points) on 16 vCPUs, summing to 14 min.", "r²SCAN single point with band energies (16 atoms, 400 k-points, bands at 320 k-points, spin-polarised): 87 s on 16 vCPUs (AMD EPYC).", "r²SCAN single point with density of states (16 atoms, 108 k-points, 864-point k-mesh for the density of states, spin-polarised): 41 s on 16 vCPUs (AMD EPYC).", "r²SCAN+SOC single point with density of states (16 atoms, 108 k-points, 864-point k-mesh for the density of states): 2.6 min on 16 vCPUs (AMD EPYC).", "Together these used 8.5 vCPU-hours."]}}